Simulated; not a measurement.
{"material": "amorphous SiO₂/largely crystalline HfO₂ with an oxide layer of 50% Gd and 50% La, at 10.9×10¹⁴ cations/cm²", "family": "thinner and thicker dipole layers between amorphous silica and largely crystalline hafnia", "design": {"dopant": "Gd", "codopant": "La", "share": 50, "cations": 12}, "added_cations_1e14_per_cm2": {"Gd": 5.44, "La": 5.44}, "method": "Learned potentials made this structure. NEP89 quenched the two films, and PET-MAD relaxed them, and then, with every mass set to 25 u, melted the middle of the stack at 5000 K, held it at 3200 K for 4.5 ps, cooled it to 1400 K in 9 ps and then to 100 K, and relaxed it. r²SCAN in VASP at 420 eV (PAW, Γ point, dipole correction) then relaxed it for up to 12 steps, towards 0.12 eV/Å. Atoms tagged 0 stayed where the potentials put them, and those tagged 2 moved as one body. A threshold shift is the vacuum step of a blank, which is the same stack with a layer of HfO₂, less this stack's. The learned potential is poor for open 4f shells, so it melted Y in place of Gd, and only the DFT relaxation tells the two apart. There Gd is trivalent, with its 4f electrons held in the core, so their levels are left out of the gap. Our DFT code has no PAW file of Eu, Gd or Yb with 4f in the core, so VASP calculated these cells. The undoped ones are our DFT code's. The blank's layer has as many cations as this one. What HSE06 adds to the blank is taken from a blank with eight. No cell was tested for whether bonds still join the silica to the hafnia.", "check_against_measurements": "At this dose the method failed its check. With La, Al and Y, mean shifts from the blank were 0.37 V off, where predicting no shift gives 0.29, though the three came out in the measured order. From the stack with no layer, which wasn't the check's zero, they were 0.20 V off. The measured values were interpolated or scaled from other doses, and the other elements and quantities are unchecked at this one. Measured with Gd alone, in other stacks: about −0.35 V from a cap of unknown dose, though +0.11 V without the gate's silicon overlayer (Caraveo-Frescas et al., Applied Physics Letters, 2012). Measured with La alone, in other stacks: −55 mV for each 10¹⁴/cm² (Suarez-Segovia et al., IEEE Electron Device Letters), and −0.35 V from a cap of unknown dose (Sato et al., VLSI Symposium 2008).", "limits": "There is no silicon channel, gate metal or fixed charge, and the layer was put at the interface by hand. The potentials have no explicit long-range electrostatics. PET-MAD's energies favour large dipoles more than r²SCAN's do, so it probably exaggerates differences between layers. The slab's free faces can set its gap. The melt's height is fixed by an assumed volume for each oxide, which the added thickness mostly repeats.", "note": "This is one small glass. Its step scatters from glass to glass by 0.6 to 1.2 V, depending on the layer, so only the mean of many is a prediction. A state's shares are of its weight inside VASP's PAW spheres, and another division would give other shares.", "zero_of_the_shifts": "The blank only adds HfO₂ to HfO₂, which should shift nothing, yet its vacuum step lies 0.41 ± 0.05 V from that of the stack with no layer, for an unknown cause. So the zero of these shifts is unsure by about that much, and those from the blank were mostly more negative than the measured ones.", "threshold_shift_of_all_cells_V": {"mean": -0.717, "standard_error": 0.077, "cells": 127, "mean_from_the_stack_with_no_layer": -0.307}, "r2SCAN": {"vacuum_step_hafnia_less_silica_eV": 0.106, "slab_gap_eV": 3.817, "highest_filled_state_shares": {"O": 0.91, "Si": 0.0, "Hf": 0.08, "La": 0.01, "Gd": 0.0}, "lowest_empty_state_shares": {"O": 0.3, "Si": 0.08, "Hf": 0.06, "La": 0.23, "Gd": 0.34}, "threshold_shift_V": -1.849, "largest_force_left_eV_per_angstrom": 0.247, "dopants": {"Gd": {"effective_coordination_number": 5.79, "oxygen_bond_angstrom": 2.294, "share_of_its_oxygens_on_Si": 0.31, "share_of_its_oxygens_on_Hf": 0.65}, "La": {"effective_coordination_number": 5.01, "oxygen_bond_angstrom": 2.4, "share_of_its_oxygens_on_Si": 0.22, "share_of_its_oxygens_on_Hf": 0.7}}, "Si_O_Si_bridges": 43, "oxygens_on_one_Si": 10, "O_O_bonds": 0}, "structure_from_the_learned_potentials": {"cell_angstrom": [10.5, 10.5, 31.0], "elements": "O O O O Si O O Si Si Si O O Si O O O O Si Si O O O O O Si Si O Si O O O O O Si Si Si O Si Si Si Si O O O O O O Si O O O O O O O O O O Si Si Si O O Si O O Si O O O Si O O O O O Hf O O Hf O O O O Hf O O O O O O O Hf O Hf O Hf O O Hf O O Hf Hf Hf Hf O Hf Hf O O Hf O O Hf O O O O O O Hf Hf O Hf O O O O O Hf Hf Hf O O Hf O Hf O O Hf O O O O O La La O O O O O La O O O O O Gd Gd Gd O O Gd O Gd La La Gd O O O La", "tags": "101101000001100010010001011001010111111110001101100101011110111010010001211112222122122111112211122211121112211212122121211121121212222212211222111111111111111111111111111111", "positions_angstrom": [[2.449, 5.549, 13.146], [8.428, 9.501, 7.458], [1.17, 2.476, 9.72], [2.105, 4.392, 17.399], [6.46, 1.243, 5.981], [9.382, 6.077, 9.871], [7.334, 5.438, 5.698], [0.918, 10.482, 6.495], [5.293, 10.36, 8.226], [8.407, 6.592, 6.157], [3.147, 2.494, 6.064], [0.907, 7.38, 15.048], [8.188, 6.922, 10.626], [2.041, 4.934, 6.034], [6.105, 4.55, 7.948], [6.341, 0.931, 7.574], [5.254, 0.086, 9.824], [0.314, 2.493, 8.308], [7.405, 8.448, 8.153], [1.977, 9.921, 10.23], [0.814, 1.424, 7.218], [8.409, 8.034, 5.326], [5.873, 8.886, 7.765], [4.528, 5.235, 10.052], [0.693, 5.272, 6.902], [4.478, 0.958, 13.136], [5.499, 1.6, 12.009], [3.574, 0.929, 6.11], [9.287, 2.164, 8.701], [5.352, 2.739, 9.67], [3.861, 0.274, 7.585], [3.628, 10.396, 12.243], [2.281, 0.068, 5.597], [0.693, 9.502, 9.321], [3.962, 6.032, 13.524], [1.083, 5.242, 12.338], [10.078, 1.331, 18.108], [0.445, 6.464, 9.606], [9.021, 1.275, 10.021], [1.11, 8.867, 14.411], [2.095, 10.123, 11.845], [7.872, 6.982, 7.649], [10.147, 10.115, 5.547], [5.003, 0.852, 5.311], [6.848, 2.904, 14.575], [0.366, 8.042, 9.83], [0.218, 3.897, 7.567], [5.877, 1.456, 10.46], [1.352, 1.058, 12.099], [9.927, 5.966, 6.131], [1.153, 6.205, 8.13], [5.116, 7.623, 11.042], [7.592, 0.254, 5.321], [1.501, 8.953, 12.784], [3.555, 4.084, 8.075], [7.475, 1.134, 10.387], [5.106, 5.429, 12.526], [7.01, 5.786, 10.711], [0.764, 2.318, 11.298], [6.264, 4.364, 6.316], [5.442, 6.08, 11.067], [9.936, 10.45, 9.807], [1.272, 5.767, 10.808], [4.898, 4.13, 8.988], [10.084, 9.506, 14.506], [6.743, 2.852, 5.866], [3.355, 4.049, 6.449], [1.065, 3.578, 12.237], [0.94, 9.397, 7.699], [4.732, 4.597, 5.761], [8.635, 9.6, 5.848], [7.66, 8.265, 9.756], [4.615, 9.59, 23.873], [5.894, 3.622, 20.961], [0.612, 2.972, 20.526], [8.089, 5.778, 19.679], [6.213, 4.622, 15.516], [7.384, 0.843, 25.633], [2.086, 9.588, 23.667], [0.844, 2.59, 25.255], [7.383, 7.846, 25.645], [6.332, 0.658, 20.84], [7.383, 4.338, 25.639], [4.94, 4.344, 25.682], [4.352, 7.803, 19.575], [4.94, 7.838, 25.684], [4.619, 2.592, 23.868], [8.896, 7.922, 21.984], [8.567, 0.767, 22.099], [0.56, 9.672, 21.162], [5.034, 5.946, 19.611], [10.241, 5.548, 13.153], [6.089, 2.59, 25.262], [9.862, 9.589, 23.876], [8.604, 2.754, 17.629], [1.959, 1.734, 16.774], [7.328, 2.336, 21.463], [4.942, 0.842, 25.684], [7.335, 6.098, 23.684], [6.087, 9.59, 25.265], [7.33, 4.349, 17.304], [0.437, 5.679, 20.922], [9.578, 4.398, 20.308], [0.838, 6.09, 25.258], [2.375, 2.854, 21.523], [2.551, 10.025, 20.971], [8.251, 2.76, 19.712], [3.501, 7.84, 24.153], [6.083, 6.091, 25.265], [8.322, 9.732, 19.638], [1.706, 0.474, 19.371], [8.748, 7.842, 24.166], [4.859, 10.343, 16.952], [7.333, 9.592, 23.68], [0.348, 7.57, 21.315], [4.618, 6.092, 23.865], [10.196, 4.344, 25.686], [4.256, 5.179, 14.884], [2.137, 7.843, 25.631], [6.186, 8.174, 18.294], [9.864, 6.094, 23.872], [10.293, 10.001, 19.242], [7.446, 6.521, 17.917], [3.255, 1.045, 22.003], [3.504, 4.341, 24.15], [0.019, 7.876, 19.425], [7.168, 1.344, 17.419], [2.09, 2.593, 23.667], [0.535, 9.42, 17.457], [2.137, 4.337, 25.624], [1.3, 2.798, 18.457], [3.506, 0.84, 24.15], [8.752, 4.342, 24.165], [10.197, 0.842, 25.684], [9.866, 2.594, 23.872], [0.842, 9.588, 25.257], [2.757, 7.981, 21.027], [8.754, 0.841, 24.162], [2.137, 0.838, 25.621], [5.971, 8.25, 21.049], [7.522, 9.543, 21.526], [2.088, 6.097, 23.671], [10.195, 7.838, 25.689], [7.339, 2.596, 23.678], [5.872, 6.241, 16.674], [3.381, 4.348, 22.068], [6.266, 8.841, 12.516], [0.84, 6.855, 17.41], [10.123, 4.085, 18.299], [3.168, 7.87, 17.882], [4.189, 7.594, 13.746], [9.503, 2.505, 15.694], [7.807, 5.351, 14.532], [5.023, 8.206, 15.845], [6.987, 8.222, 14.565], [2.094, 9.826, 15.285], [4.846, 3.221, 16.542], [4.072, 9.865, 19.55], [9.623, 2.111, 11.321], [0.145, 0.586, 15.995], [2.774, 10.135, 17.577], [5.765, 1.397, 15.726], [8.368, 7.556, 12.102], [8.99, 6.968, 16.805], [8.971, 7.263, 14.389], [3.036, 2.81, 19.573], [6.26, 10.331, 18.769], [8.838, 3.531, 13.716], [4.937, 3.844, 18.888], [2.929, 3.479, 15.595], [3.808, 2.013, 14.117], [8.468, 4.192, 22.005], [5.434, 0.002, 14.044], [6.509, 5.853, 21.504]]}, "structure_after_r2SCAN": {"cell_angstrom": [10.5, 10.5, 31.0], "elements": "O O O O Si O O Si Si Si O O Si O O O O Si Si O O O O O Si Si O Si O O O O O Si Si Si O Si Si Si Si O O O O O O Si O O O O O O O O O O Si Si Si O O Si O O Si O O O Si O O O O O Hf O O Hf O O O O Hf O O O O O O O Hf O Hf O Hf O O Hf O O Hf Hf Hf Hf O Hf Hf O O Hf O O Hf O O O O O O Hf Hf O Hf O O O O O Hf Hf Hf O O Hf O Hf O O Hf O O O O O La La O O O O O La O O O O O Gd Gd Gd O O Gd O Gd La La Gd O O O La", "tags": "101101000001100010010001011001010111111110001101100101011110111010010001211112222122122111112211122211121112211212122121211121121212222212211222111111111111111111111111111111", "positions_angstrom": [[2.734, 5.61, 13.117], [8.428, 9.501, 7.458], [1.196, 2.529, 9.696], [2.608, 4.737, 17.436], [6.46, 1.243, 5.981], [9.51, 6.092, 9.92], [7.334, 5.438, 5.698], [0.918, 10.482, 6.495], [5.293, 10.36, 8.226], [8.407, 6.592, 6.157], [3.147, 2.494, 6.064], [1.288, 7.645, 15.125], [8.293, 6.972, 10.603], [2.041, 4.934, 6.034], [6.105, 4.55, 7.948], [6.341, 0.931, 7.574], [5.291, 0.108, 9.821], [0.314, 2.493, 8.308], [7.405, 8.448, 8.153], [2.059, 10.006, 10.201], [0.814, 1.424, 7.218], [8.409, 8.034, 5.326], [5.873, 8.886, 7.765], [4.596, 5.228, 10.08], [0.693, 5.272, 6.902], [4.603, 1.112, 13.12], [5.613, 1.728, 11.967], [3.574, 0.929, 6.11], [9.287, 2.164, 8.701], [5.353, 2.717, 9.602], [3.861, 0.274, 7.585], [3.743, 10.586, 12.194], [2.281, 0.068, 5.597], [0.757, 9.542, 9.336], [4.207, 6.258, 13.489], [1.339, 5.375, 12.317], [10.47, 1.794, 18.072], [0.557, 6.509, 9.629], [9.072, 1.298, 10.046], [1.421, 9.111, 14.438], [2.22, 10.251, 11.812], [7.872, 6.982, 7.649], [10.147, 10.115, 5.547], [5.003, 0.852, 5.311], [7.086, 3.306, 14.418], [0.462, 8.083, 9.859], [0.218, 3.897, 7.567], [5.936, 1.486, 10.429], [1.442, 1.17, 12.074], [9.927, 5.966, 6.131], [1.153, 6.205, 8.13], [5.245, 7.714, 10.871], [7.592, 0.254, 5.321], [1.689, 9.079, 12.779], [3.555, 4.084, 8.075], [7.526, 1.112, 10.376], [5.337, 5.65, 12.487], [7.111, 5.84, 10.585], [0.824, 2.417, 11.288], [6.264, 4.364, 6.316], [5.558, 6.173, 10.964], [9.999, 10.482, 9.829], [1.494, 5.856, 10.771], [4.898, 4.13, 8.988], [10.398, 9.755, 14.533], [6.743, 2.852, 5.866], [3.355, 4.049, 6.449], [1.137, 3.713, 12.188], [0.94, 9.397, 7.699], [4.732, 4.597, 5.761], [8.635, 9.6, 5.848], [7.772, 8.314, 9.73], [5.135, 10.188, 23.748], [6.397, 4.164, 20.766], [1.075, 3.512, 20.466], [8.589, 6.293, 19.559], [6.527, 4.959, 15.517], [7.904, 1.442, 25.508], [2.606, 10.187, 23.542], [1.364, 3.189, 25.13], [7.903, 8.445, 25.52], [6.81, 1.195, 20.784], [7.903, 4.938, 25.514], [5.46, 4.943, 25.557], [4.779, 8.315, 19.565], [5.46, 8.437, 25.559], [5.139, 3.191, 23.743], [9.38, 8.479, 21.898], [9.067, 1.345, 21.98], [1.039, 10.123, 21.117], [5.584, 6.513, 19.499], [10.551, 5.821, 13.14], [6.609, 3.189, 25.137], [10.382, 10.188, 23.751], [9.01, 3.199, 17.575], [2.284, 2.108, 16.717], [7.792, 2.888, 21.361], [5.462, 1.441, 25.559], [7.855, 6.698, 23.559], [6.607, 10.188, 25.14], [7.645, 4.728, 17.288], [0.929, 6.208, 20.707], [10.045, 4.911, 20.182], [1.358, 6.689, 25.133], [2.847, 3.418, 21.45], [2.997, 10.55, 20.953], [8.751, 3.258, 19.635], [4.021, 8.439, 24.028], [6.603, 6.69, 25.14], [8.768, 10.241, 19.572], [2.106, 0.976, 19.336], [9.268, 8.441, 24.042], [5.245, 10.698, 16.874], [7.853, 10.19, 23.555], [0.823, 8.055, 21.285], [5.138, 6.691, 23.74], [10.716, 4.943, 25.561], [4.585, 5.512, 14.873], [2.657, 8.442, 25.506], [6.59, 8.631, 18.17], [10.384, 6.693, 23.747], [10.727, 10.476, 19.218], [7.743, 6.939, 17.868], [3.714, 1.607, 21.909], [4.024, 4.94, 24.025], [0.458, 8.396, 19.406], [7.629, 1.754, 17.266], [2.61, 3.192, 23.542], [0.894, 9.867, 17.43], [2.657, 4.936, 25.499], [1.715, 3.178, 18.445], [4.026, 1.439, 24.025], [9.272, 4.941, 24.04], [10.717, 1.441, 25.56], [10.386, 3.193, 23.747], [1.362, 10.187, 25.132], [3.267, 8.51, 21.044], [9.274, 1.44, 24.037], [2.657, 1.437, 25.496], [6.464, 8.818, 20.924], [7.995, 10.112, 21.447], [2.608, 6.696, 23.546], [10.715, 8.437, 25.564], [7.859, 3.195, 23.553], [6.149, 6.583, 16.654], [3.88, 4.918, 21.933], [6.358, 8.945, 12.438], [1.134, 7.196, 17.484], [10.571, 4.537, 18.179], [3.553, 8.285, 17.91], [4.394, 7.834, 13.657], [9.834, 2.929, 15.614], [8.108, 5.683, 14.55], [5.281, 8.542, 15.824], [7.222, 8.518, 14.485], [2.439, 10.12, 15.204], [5.202, 3.522, 16.463], [4.479, 10.355, 19.501], [9.684, 2.178, 11.316], [0.459, 0.958, 15.929], [3.151, 10.571, 17.525], [6.151, 1.707, 15.589], [8.464, 7.609, 12.066], [9.289, 7.344, 16.759], [9.235, 7.59, 14.38], [3.476, 3.206, 19.526], [6.699, 10.792, 18.694], [9.094, 3.891, 13.634], [5.214, 4.419, 18.771], [3.224, 3.808, 15.529], [3.995, 2.236, 14.061], [8.969, 4.76, 21.888], [5.592, 0.167, 13.993], [7.027, 6.377, 21.393]]}, "run_times": ["melt and quench of 2 cells with the learned potential PET-MAD, 64 runs (174 atoms): 2,532 to 4,941 s each on 4 vCPUs (AMD EPYC, Intel Xeon).", "r²SCAN relaxation in VASP, 127 runs (174 atoms): 2,236 to 8,205 s each on 16 vCPUs (AMD EPYC, Intel Xeon).", "HSE06 single point in VASP, 4 runs (174 atoms): 1,864 to 2,504 s each on 16 vCPUs (AMD EPYC, Intel Xeon)."]}